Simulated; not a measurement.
{"formula": "LiCaTmF6", "space_group": "P4_2nm", "property": "point defect", "of": {"defect": "O on F's site", "site": ["F", "4c", 0.1982, 0.1982, 0.1565]}, "method": {"name": "r²SCAN supercell at one k-point, searched from several starting structures in PBEsol, corrected for its size, and set against HSE06's band edges", "program": "VASP 6.6.1, with our DFT code for the band edges and the permittivity, and pydefect 0.10.1 for the correction", "known_error": "Twenty-four acceptors' levels were 0.26 eV from measured ones on average, and mostly too deep; formation energies were 0.5 eV off for Schottky and Frenkel pairs, nearly all in halides, and a like calculation of neutral oxygen vacancies was 0.8 eV off."}, "notes": ["Only the nearest neighbours are listed, so longer bonds may be left out.", "The remaining notes are on the crystal's structure and ground state.", "Tm is calculated as trivalent, with its 4f electrons held in the core, so their moment and levels are left out. Its PAW file is pslibrary's, regenerated with an added f projector that was set by agreement with VASP.", "Tm's empty 4f level may really lie below the conduction band, and narrow the gap.", "The gap in r²SCAN is usually too narrow, unless a real 4f level lies inside it."], "caution": "Some of these results are doubtful; see the notes after them.", "structure": {"cell": {"a": 4.992, "c": 10.065}, "sites": [["Li", "2a", 0, 0, 0], ["Ca", "2a", 0, 0, 0.3307], ["Tm", "2a", 0, 0, 0.6644], ["F", "4c", 0.1859, 0.1859, 0.8314], ["F", "4c", 0.1982, 0.1982, 0.1565], ["F", "4c", 0.2022, 0.2022, 0.5066]], "relaxed_in": "r²SCAN", "starting_structure": "a calculated one from the Alexandria database"}, "values": {"stable_charges": null, "transition_levels": null, "formation_energy_with_fermi_level_at_valence_band_top_eV": null, "formation_energy_with_fermi_level_in_mid_gap_eV": null}, "ground_state": {"method": "r²SCAN", "program": "our DFT code", "energy_above_hull_meV_per_atom": 112, "magnetic_order_without_4f_moments": "none"}, "notes_on_the_results": {"notes": ["Charges from +3 to −1 were calculated, in a supercell of 72 atoms whose images lie 10.0 Å apart. There, at one mean-value k-point, away from Γ, VASP relaxed 17 defect structures with PBEsol, and then, with r²SCAN, the best at each charge that the defect held. A relaxation stops, often at its first step in the second functional, once it is predicted to gain under 4 meV more in the first or 8 meV in the second, and that gain is counted. One that runs out of steps may have up to 50 meV left. The size correction (after Kumagai and Oba) uses a static permittivity of 7.3 to 8.4 by axis. Of three sites it is on the one that is lowest at a charge of −1, by 0.24 and 0.62 eV in PBEsol. Its other charges were started only there, and on another site its levels may differ.", "The band edges are HSE06's, by our DFT code, 9.3 eV apart. Aligned by the mean electrostatic potential, HSE06's valence-band top lies 1.05 eV below r²SCAN's, and its conduction-band bottom 0.35 eV above r²SCAN's, whose gap is 7.84 eV with the supercell's settings. The 4f electrons of Tm are held in the core, so any band edge, level or trapping that they would bring is left out. Unless it is said below, a deep level stays put while those edges move, so its depth changes by that edge's shift.", "The defect's levels aren't settled, since at a charge of +2 and +1 the whole cell rearranged. Started from the same rearrangement, the perfect supercell gains nothing that matters in PBEsol, so the rearrangement is the defect's own, and reaches too far for this cell.", "The study goes on without counting those runs of the defect, so none of the numbers below is settled. That leaves no calculated state at a charge of +2 and +1, though one there may be stable. It may lie far lower, so any formation energy below may be far too high, and any charge beyond those that were calculated is a guess. As the Fermi level rises through the gap, the defect's charge goes from 0 to −1. (0/−1) lies 3.91 eV above the valence-band top and 5.34 eV below the conduction-band bottom. A missing state could only deepen the acceptor level.", "At a charge of −1, it has 1 Li at 2.02 Å, 2 Tm at 2.09 to 2.32 Å and 1 Ca at 2.25 Å, where F had 1 Li at 2.11 Å, 1 Tm at 2.13 Å and 1 Ca at 2.24 Å, and lies 0.8 Å off the site. At a charge of 0, with one unpaired electron and 92% of the atoms' spin on one O, it has 1 Li at 2.03 Å, 1 Tm at 2.23 Å and 1 Ca at 2.33 Å, where F had 1 Li at 2.11 Å, 1 Tm at 2.13 Å and 1 Ca at 2.24 Å.", "Formation energy, not settled: 1.17 eV with the Fermi level in mid-gap (1.88 eV at the valence-band top and −3.46 eV at the conduction-band bottom), under the conditions of growth that favour the defect most, with chemical potentials, counted from the elements at 0 K, of −1.10 eV for O and −3.24 eV for F, in equilibrium with O₂ gas at 1000 K and 1 bar, solid LiF from the Materials Project, solid Tm₃O₂F₅ (structure by analogy) and solid LiTmF₄ (structure by analogy). Where the energy is below zero, the defect would form until it had moved the Fermi level. These energies put the crystal 112 meV per atom above its competing phases of other formulas, so it is taken as level with them, which narrows the chemical potentials' range or fixes them.", "At a charge of 0 the defect can capture an electron from the conduction-band bottom, which frees 5.34 eV. Its luminescence isn't settled, since its levels aren't, so these numbers are only for information. The atoms then move, by 19.9 amu^½ Å in mass-weighted distance, and give 2.63 eV to phonons, so the emission peaks at 2.70 eV. Of that relaxation, 0.74 eV is the correction for the cell's size, mostly for the ions' polarisation beyond it. The motion and its forces are only those within the cell. By the forces that set off that motion, the phonons' mean energy is 38 meV, and so the Huang–Rhys factor is 70. That makes the band 0.74 eV wide at half its height in the cold, and 0.94 eV at 300 K. The two states' parabolas cross 0.69 eV up, which is the classical barrier to capture without light. Any error in HSE06's gap passes into these energies.", "At a charge of +3 and +2 at least one starting structure didn't settle, or rearranged the whole cell, and is left out.", "These further numbers aren't settled. States at a charge of +2 and +1 aren't counted, since the whole cell rearranged. If they are counted, then by r²SCAN's own states, at +2, +1, 0 and −1, (+2/+1) lies 1.45 eV above the valence-band top, and (+1/0) lies 2.40 eV above the valence-band top."]}, "run_times": {"this_property": ["Our DFT code, r²SCAN single point (18 atoms, 75 k-points): 27 s on 4 vCPUs (Intel Xeon).", "Our DFT code, HSE06 single point (18 atoms, 18 k-points): 24 s on 16 vCPUs (Intel Xeon).", "Our DFT code, r²SCAN single point with band energies (18 atoms, 64 k-points, bands at 4 k-points): 14 s on 4 vCPUs (Intel Xeon).", "Our DFT code, r²SCAN DFPT Γ-point phonons, permittivity and Born charges with their ground state (18 atoms, 75 k-points): 9.6 min on 16 vCPUs (Intel Xeon).", "pydefect, finite-size charge corrections, 19 runs: 2 to 4 s each on 4 vCPUs, summing to 49 s.", "Its runs, timed or not, include those on the perfect crystal, and any on an element, but not those behind its hull of competing phases."]}}